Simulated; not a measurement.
{"formula": "NaFeI4", "space_group": "I-4", "property": "electric field gradients and quadrupole couplings", "method": {"name": "r²SCAN+U+rVV10 (U = 2.5 eV on Fe)", "program": "dft", "known_error": "In our tests on 74 crystals, none a known magnet or with a U, 83 quadrupole couplings lay typically 10% from the measured ones, but small ones can be far off, and in four salts with nearly degenerate d orbitals Fe's Mössbauer splittings were mostly 1.6 to 3 times too large."}, "notes": ["The gradients are for atoms at rest. Vzz is the tensor's principal value of largest size. A coupling is the size of eQVzz/h, for the isotope's tabulated quadrupole moment Q (Stone, IAEA, INDC(NDS)-0833, 2021).", "Spin–orbit coupling is left out, which can move the gradients at and beside I. In our tests it moved some heavy elements' by next to nothing, and Bi's in Bi₂Se₃ by over half.", "The gradients are those of the magnetic state, whose order, uneven filling of the orbitals or slight distortion can give a site a gradient or an asymmetry that the structure's symmetry forbids. Where it makes a site's atoms differ, the largest is given. An NQR line leaves out the hyperfine field of that order, which would split it.", "The remaining notes are on the crystal's structure and ground state.", "In our tests on five chlorides and bromides, the gap in r²SCAN with a U was up to 1.5 eV too narrow.", "With spin–orbit coupling a gap in r²SCAN+U+rVV10 is usually too narrow, so it needn't be nearer the real one than the gap without.", "r²SCAN+U+rVV10 can choose the wrong magnetic order, or give one to a crystal that really has none."], "caution": "The crystal's structure or ground state is in some doubt; see the notes after the results.", "values": {"sites": {"Na": {"Vzz_1e21_V_per_m2": 0.32, "asymmetry": 0.0, "isotope": "23Na", "quadrupole_coupling_size_MHz": 0.815, "highest_NQR_line_MHz": 0.408}, "Fe": {"Vzz_1e21_V_per_m2": 2.26, "asymmetry": 0.0}, "I": {"Vzz_1e21_V_per_m2": 31.6, "asymmetry": 0.19, "Vzz_axis": "towards a neighbouring Fe", "isotope": "127I", "quadrupole_coupling_size_MHz": 525, "highest_NQR_line_MHz": 156}}}, "structure": {"cell": {"a": 6.667, "c": 11.467}, "sites": [["Na", "2a", 0, 0, 0], ["Fe", "2c", 0, 0.5, 0.25], ["I", "8g", 0.1955, 0.2414, 0.3706]], "relaxed_in": "r²SCAN+U+rVV10 (U = 2.5 eV on Fe)", "starting_structure": "a calculated one, made by putting other elements into a structure from the Materials Project or the Crystallography Open Database and relaxing it with the learned potential PET-OMat"}, "ground_state": {"method": "r²SCAN+U+rVV10", "program": "dft", "energy_above_hull_meV_per_atom": 102, "magnetic_order": "antiferromagnetic"}, "notes_on_the_results": {"notes": ["By Löwdin's projections, I's p orbital along the axis of Vzz holds 1.68 electrons, and the two across it 1.89 each on average. These counts move charge from anions to cations, so they compare only between sites with like neighbours, and to about 0.03 electron. In our tests such counts followed large changes of a gradient, but not always those of about 10%.", "The remaining notes are on the crystal's structure and ground state.", "Another structure of this formula, one built by analogy with a form of NaFeBr₄, in space group Pnma, lies 36 meV per atom below the crystal."]}, "run_times": {"this_property": ["r²SCAN+U+rVV10 single point with electric field gradients (12 atoms, 72 k-points, spin-polarised): 54 s on 16 vCPUs (AMD EPYC).", "r²SCAN+U+rVV10 single point (12 atoms, 72 k-points, spin-polarised): 58 s on 16 vCPUs (AMD EPYC).", "Together these used 30 vCPU-minutes."]}}